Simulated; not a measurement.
{"formula": "C8H8Br2O", "space_group": "P2_1", "property": "orbital make-up of the electronic states", "method": {"name": "r²SCAN+rVV10, with Löwdin's projections of the states", "program": "our DFT code", "known_error": "In our tests on 61 crystals, our DFT code and VASP agreed within 0.05 eV on a centre and 1 point on a share nine times in ten, but another choice of orbitals often changes a share by 10 to 60% of itself, and typically moves a centre by 0.1 eV, or by 0.3 for an early metal's d and 0.7 for a metal's p."}, "notes": ["Our DFT code projects the states on free atoms' orbitals, made orthogonal by Löwdin's method, and our own script averages over energy, so counts and shares are approximate.", "A shell's centre is the mean energy of the middle 80% of its filled states, over all its element's atoms, and its marks are the means around their 10% and 90% points. Its count includes its share of the bonds, so a formally empty shell has one too.", "Energies are from the valence-band top, and states are counted down to −12 eV. A shell may have gaps between its marks, so its centre is a mean and needn't be a level. Weight in a distant band can pull a mark far out, and the centre too.", "The shares of the highest filled and the lowest empty state are means over any states that are degenerate with them. Those within 0.3 eV can differ, since a flatter band nearby can outweigh that state.", "The rest of the states lies in shells that aren't named, such as most elements' outer s, or in no orbital, as between the atoms.", "These states are calculated without spin–orbit coupling, which would split Br 4p.", "The remaining notes are on the crystal's structure and ground state.", "In a crystal of molecules, the gap in r²SCAN+rVV10 was typically 35 to 45% narrower than by G₀W₀ in our tests."], "caution": "Some of these results are doubtful; see the notes after them.", "structure": {"cell": {"a": 7.228, "b": 4.417, "c": 13.298, "beta": 93.86}, "sites": [["C", "2a", 0.0293, 0, 0.2178], ["C", "2a", 0.0526, 0.3126, 0.3753], ["C", "2a", 0.0537, 0.6038, 0.6959], ["C", "2a", 0.0669, 0.3021, 0.8494], ["C", "2a", 0.2207, 0.1015, 0.196], ["C", "2a", 0.2315, 0.5, 0.6797], ["C", "2a", 0.2423, 0.1995, 0.8283], ["C", "2a", 0.3256, 0.2953, 0.7434], ["H", "2a", 0.0341, 0.9055, 0.5685], ["H", "2a", 0.0471, 0.0511, 0.9688], ["H", "2a", 0.1121, 0.501, 0.3353], ["H", "2a", 0.1684, 0.193, 0.415], ["H", "2a", 0.2176, 0.3224, 0.1584], ["H", "2a", 0.2851, 0.9429, 0.1463], ["H", "2a", 0.3095, 0.1252, 0.2652], ["H", "2a", 0.4622, 0.2152, 0.7282], ["O", "2a", 0.0165, 0.7204, 0.066], ["Br", "2a", 0.3643, 0.6473, 0.5703], ["Br", "2a", 0.3744, 0.9374, 0.9203]], "relaxed_in": "r²SCAN+rVV10", "starting_structure": "a measured one from the Crystallography Open Database"}, "values": {"filled_shells": {"C 2p": {"electrons_per_atom": 2.7, "centre_eV": -4.87, "lower_mark_eV": -8.7, "upper_mark_eV": -1.2}, "H 1s": {"electrons_per_atom": 0.6, "centre_eV": -5.15, "lower_mark_eV": -9.0, "upper_mark_eV": -3.1}, "O 2p": {"electrons_per_atom": 4.6, "centre_eV": -5.48, "lower_mark_eV": -10.0, "upper_mark_eV": -2.1}, "Br 4p": {"electrons_per_atom": 5.0, "centre_eV": -2.72, "lower_mark_eV": -5.7, "upper_mark_eV": -1.3}}, "shares_within_0.3_eV_of_the_valence_band_top_percent": {"C 2p": 61, "Br 4p": 23, "O 2p": 12, "H 1s": 2, "the rest": 1}, "shares_within_0.3_eV_of_the_conduction_band_bottom_percent": {"C 2p": 66, "Br 4p": 12, "H 1s": 6, "the rest": 15}, "shares_of_the_highest_filled_state_percent": {"C 2p": 65, "Br 4p": 24, "O 2p": 8, "H 1s": 3, "the rest": 1}, "shares_of_the_lowest_empty_state_percent": {"C 2p": 69, "Br 4p": 10, "H 1s": 7, "the rest": 14}}, "ground_state": {"method": "r²SCAN+rVV10", "program": "our DFT code", "energy_above_hull_meV_per_atom": 166, "magnetic_order": "none"}, "notes_on_the_results": {"notes": ["What a shell has below the lowest energy that is counted, as in the 2s bands of N, O and F, is left out, so its count can be short. That limit may run through a band here, so the marks and centres of O 2p may depend on it.", "The remaining notes are on the crystal's structure and ground state.", "Its volume ends 7% smaller than in the measured structure from which it began. The calculation leaves out thermal and zero-point expansion."]}, "run_times": {"this_property": ["Our DFT code, r²SCAN+rVV10 single point with density of states (38 atoms, 72 k-points, 520-point k-mesh for the density of states): 2.5 min on 16 vCPUs (Intel Xeon)."]}}